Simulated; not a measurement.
{"formula": "YMnFe", "space_group": "Imma", "property": "Bader charges", "method": {"name": "r²SCAN, with Bader's analysis of the density", "program": "our DFT code", "known_error": "In our tests on over 100 crystals, our DFT code's and VASP's mean charges of an element differed by 0.01 e in the median, and by about 0.3 e at most, in perchlorates, where our DFT code's match a calculation with all the electrons."}, "notes": ["A Bader charge is not an oxidation state: in a salt it's usually smaller, and in an alloy it also counts how the atoms share the space.", "Our own script averages the atoms' charges, and gives any maximum of the density on a bond between two like atoms of a non-metal or metalloid to those atoms.", "Electrons between the atoms, as in an electride, count as an atom's unless the density has a maximum there.", "The remaining notes are on the crystal's structure and ground state.", "r²SCAN puts the magnetic metals Cr, Fe and Co too low in energy beside many of their compounds, so one that has been made can seem unstable, most of all where that element is among its competing phases.", "r²SCAN can give a metal moments that are too large, or that the real one lacks, and can choose the wrong order.", "r²SCAN's large moments on Mn made several metals' volumes over 5% too large in our tests."], "caution": "The crystal's structure or ground state is in some doubt; see the notes after the results.", "values": {"mean_charges_e": {"Y": 1.41, "Mn": -0.54, "Fe": -0.87}, "mean_basin_volumes_Å3": {"Y": 16.3, "Mn": 19.0, "Fe": 19.7}}, "structure": {"cell": {"a": 5.285, "b": 5.389, "c": 7.735}, "sites": [["Y", "4e", 0, 0.25, 0.6225], ["Mn", "4a", 0, 0, 0], ["Fe", "4c", 0.25, 0.25, 0.25]], "relaxed_in": "r²SCAN", "starting_structure": "a calculated one from the Alexandria database"}, "ground_state": {"method": "r²SCAN", "program": "our DFT code", "energy_above_hull_meV_per_atom": 120, "magnetic_order": "antiferromagnetic"}, "notes_on_the_results": {"notes": ["The remaining notes are on the crystal's structure and ground state.", "In its magnetic order, a distortion shifts atoms by up to 0.09 Å, which is averaged out in the structure that is given."]}, "run_times": {"this_property": ["Our DFT code, r²SCAN single point with Bader charges (12 atoms, 500 k-points, spin-polarised): 2.0 min on 16 vCPUs (Intel Xeon)."]}}